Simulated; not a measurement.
{"formula": "Y2(CO3)3", "space_group": "I2_13", "property": "point defect", "of": {"defect": "interstitial Y"}, "method": {"name": "HSE06 supercell at one k-point, with the atoms held where r²SCAN left them after a search in PBEsol, and corrected for its size", "program": "VASP 6.6.1, with our DFT code for the band gap and the permittivities, and pydefect 0.10.1 for the correction"}, "notes": ["Only its likeliest places were calculated, so a lower one may have been missed. Only the nearest neighbours are listed, so longer bonds may be left out.", "The remaining notes are on the crystal's structure and ground state.", "The gap in r²SCAN is typically 20 to 30% too narrow, by our tests."], "caution": "Some of these results are doubtful; see the notes after them.", "structure": {"cell": {"a": 9.12}, "sites": [["Y", "8a", 0.0281, 0.0281, 0.0281], ["C", "12b", 0.3371, 0, 0.25], ["O", "12b", 0.4778, 0, 0.25], ["O", "24c", 0.0032, 0.3723, 0.2694]], "relaxed_in": "r²SCAN", "starting_structure": "a guess, made by putting other elements into another crystal's structure, and relaxing or resizing it with learned potentials"}, "values": {"host_band_gap_eV": 7.73, "stable_charges": [3, 1, -1, -3], "further_charges_may_be_stable": true, "transition_levels": [{"charges": "+3/+1", "above_valence_band_eV": 4.5, "below_conduction_band_eV": 3.23}, {"charges": "+1/-1", "above_valence_band_eV": 5.75, "below_conduction_band_eV": 1.98}, {"charges": "-1/-3", "above_valence_band_eV": 6.7, "below_conduction_band_eV": 1.03}]}, "ground_state": {"method": "r²SCAN", "program": "our DFT code", "energy_above_hull_meV_per_atom": 0, "magnetic_order": "none"}, "notes_on_the_results": {"notes": ["Charges from +3 to −3 were calculated, in a supercell of 112 atoms whose images lie 12.9 Å apart. There, at one mean-value k-point, away from Γ, VASP relaxed 18 defect structures with PBEsol, and then, with r²SCAN, the best at each charge that the defect held. A relaxation stops, often at its first step in the second functional, once it is predicted to gain under 4 meV more in the first or 8 meV in the second, and that gain is counted. One that runs out of steps may have up to 50 meV left. The size correction (after Kumagai and Oba) uses a static permittivity of 7.4.", "VASP then ran HSE06 on seven of the defect's structures and on the perfect cell, with the atoms held. Those are the states that were stable in r²SCAN or might become so, and the hybrid hasn't tested any other charge. The valence-band top is the perfect cell's highest level, moved by r²SCAN's step from its k-point to the true top, and the gap of 7.7 eV is HSE06's by our DFT code.", "As the Fermi level rises through the gap, the defect's charge goes from +3 to +1, then −1, then −3. (+3/+1) lies 4.50 eV above the valence-band top and 3.23 eV below the conduction-band bottom. It takes more than one electron at once (negative U), and there the charge +2 lies 0.23 eV higher. (+1/−1) lies 5.75 eV above the valence-band top and 1.98 eV below the conduction-band bottom. It takes more than one electron at once, but there the charge 0 lies 0.08 eV higher, so near that a negative U isn't shown. (−1/−3) lies 6.70 eV above the valence-band top and 1.03 eV below the conduction-band bottom. It takes more than one electron at once (negative U), and there the charge −2 lies 0.18 eV higher.", "Counting from the valence-band top, the study from r²SCAN's energies, in the same gap, has (+3/+1) at 4.39 eV; (+1/0) at 5.64 eV; (0/−1) at 5.74 eV; (−1/−3) at 6.61 eV.", "At a charge of +3, it has 6 O at 2.25 to 2.36 Å, and 3 O atoms have moved 0.7 Å towards it. At a charge of +1, it has 5 O at 2.07 to 2.39 Å and 1 C at 2.36 Å, and one C atom has moved 1.0 Å off its site. At a charge of −1, it has 5 O at 2.29 to 2.59 Å and 2 C at 2.34 Å, and one C atom has moved 0.9 Å towards it. At a charge of −3, it has 4 O at 2.30 to 2.56 Å and 3 C at 2.36 to 2.40 Å.", "In the study in r²SCAN, the last electron at a charge of −3 is bound hardly more deeply, if at all, than one that traps itself in the perfect crystal, which gains 1.74 eV with its self-interaction avoided. So it may belong or pass to the host, and that charge may not be stable. HSE06 often makes so wide a gap too narrow, by a few tenths of an eV or, in the widest, by over 2 eV, so levels may lie further from one edge or both than is given, and one just inside the true gap may be missed."], "on_the_method": {"known_error": "This sort of defect wasn't checked systematically, but donors' levels deeper than 0.1 eV were 0.3 eV from measured ones on average, and anion vacancies' 0.5 eV."}}, "run_times": {"this_property": ["Our DFT code, r²SCAN single point (28 atoms, 3×3×3 k-mesh): 11 s on 4 vCPUs (AMD EPYC).", "Our DFT code, HSE06 single point with band energies (28 atoms, 3×3×3 k-mesh, bands at 3 k-points): 75 s on 16 vCPUs (AMD EPYC).", "Our DFT code, r²SCAN single point with band energies (28 atoms, 4×4×4 k-mesh, bands at 4 k-points): 17 s on 4 vCPUs (AMD EPYC).", "Our DFT code, r²SCAN DFPT Γ-point phonons, permittivity and Born charges with their ground state (28 atoms, 3×3×3 k-mesh, further k-points of its own for the field's response): 43 s on 16 vCPUs (AMD EPYC).", "pydefect, finite-size charge corrections, 28 runs: 1 to 3 s each on 4 vCPUs, summing to 58 s.", "Its runs, timed or not, include those on the perfect crystal, and the semilocal search for the defect's structures."]}}